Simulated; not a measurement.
{"formula": "Sr2ScAlS5", "space_group": "Cmc2_1", "property": "core-level shift in X-ray photoemission", "of": {"line": "Sc 2p", "reference": "scandium, in space group 194"}, "method": {"name": "r²SCAN without spin–orbit coupling, with a core electron taken out of one atom in a supercell of 54 atoms, and the valence electrons relaxed (ΔSCF). Our own script subtracts the reference crystal's result", "program": "VASP 6.6.1, with our DFT code and pydefect 0.10.1 for a charged supercell's images", "known_error": "In our tests on 31 lines of mostly covalent crystals with a gap and no oxygen or halogen, it missed the measured shifts by 0.3 eV on average, usually too high, and by about 0.9 in diamond, AlN and ZnS, while in ionic oxides most shifts were about 1 eV too high."}, "notes": ["The hole leaves the supercell charged. The screening part includes a correction of +0.37 eV for its periodic images, with the electrons' permittivity of 4.9 to 5.3 that our DFT code gives in r²SCAN.", "Counted from the valence band's top, as the known error's measurements of such crystals are too, a shift tells as much of that top as of the atom's charge. Counted from the Fermi level, as most spectra are, the line would lie higher by up to that top's real distance from the conduction band. The top is r²SCAN's, whose error differs between kinds of state, so a small shift between two crystals with unlike tops may be the functional's.", "A positive shift is a higher binding energy than the reference's. The initial-state part is from the level's depth in the ground state, and the screening part is positive where the hole is screened less well than in the reference. Satellites, vibrations and surfaces are left out.", "The level's depth is from the crystal's own cell, and the screening part from two runs of the supercell with the same settings, with the hole and without. There the hole's atom is a species of its own, and the others may have softer PAW files.", "The reference was calculated at its measured structure.", "The remaining notes are on the crystal's structure and ground state.", "The gap in r²SCAN is typically 20 to 30% too narrow, by our tests."], "structure": {"cell": {"a": 3.864, "b": 17.317, "c": 12.316}, "sites": [["Sr", "4a", 0, 0.1164, 0], ["Sr", "4a", 0, 0.1298, 0.3616], ["Sc", "4a", 0, 0.2101, 0.6544], ["Al", "4a", 0, 0.4393, 0.2479], ["S", "4a", 0, 0.0495, 0.647], ["S", "4a", 0, 0.2919, 0.0176], ["S", "4a", 0, 0.3132, 0.3019], ["S", "4a", 0, 0.3516, 0.6769], ["S", "4a", 0, 0.5007, 0.4039]], "relaxed_in": "r²SCAN", "starting_structure": "a calculated one from the Alexandria database"}, "values": {"binding_energy_from_the_valence_band_top_eV": 399.32, "binding_energy_shift_eV": 1.02, "initial_state_part_eV": -0.5, "screening_part_eV": 1.52, "counted_from": "the valence band's top", "reference_counted_from": "the Fermi level"}, "ground_state": {"method": "r²SCAN", "program": "our DFT code", "energy_above_hull_meV_per_atom": 12, "magnetic_order": "none"}, "run_times": {"this_property": ["Our DFT code, r²SCAN DFPT permittivity and Born charges with their ground state (18 atoms, 81 k-points, further k-points of its own for the field's response): 21 s on 16 vCPUs (AMD EPYC).", "pydefect, image-charge correction: 2 s on 4 vCPUs (AMD EPYC).", "Its runs, timed or not, include those on its reference."]}}